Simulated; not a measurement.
{"material": "amorphous Al₀.₆Zr₀.₄O₁.₇ on monolayer MoSe₂", "family": "amorphous insulators on monolayer channels", "design": {"channel": "MoSe2", "host": "Al", "guest": "Zr", "share": 0.4, "nitrogen": 0}, "what": "one periodic stack of amorphous Al₀.₆Zr₀.₄O₁.₇ and monolayer MoSe₂, with two interfaces", "formula": "Al30Mo12Zr20H8O89Se24", "method": "A stack is periodic, with one perfect trigonal prismatic sheet of 12 formula units between the two faces of a film of the insulator. The film was melted and quenched alone by the learned potential PET-MAD, with every mass set to 25 u, and four hydrogens on each face, which extra anions balance (two H₂O in an oxide). Restraints kept it within 21 Å, the anions apart, and each hydrogen on an anion near its face. That potential, with D3's dispersion, laid the sheet on the film and set the stack's height. Then r²SCAN+rVV10 relaxed its atoms for up to about eight steps at Γ, and r²SCAN at one other k-point lined up the sheet and the film's middle by the potentials at their atoms. The insulator's edges are medians over 6 cells of the glass alone, which PET-MAD quenched and r²SCAN relaxed. They are from PBE0 with 1/ε∞ of exact exchange, in one snapshot of PET-MAD's zero-point and 300 K vibrations. The sheet is cut from the 2H crystal, as r²SCAN+rVV10 relaxes that. Its edges are the free sheet's in HSE06, each moved as spin–orbit coupling moves r²SCAN's. The code is our DFT code, but for the crystal, the spin–orbit shifts and the glass's ε∞, which are VASP's.", "check_against_measurements": {"summary": "This method failed its check, against 20 barriers for holes by photoemission on MoS₂ and WS₂ of one or more layers. A change of insulator was 1.31 eV off (root mean square), where 0.5 was allowed and predicting no change gives 1.28. The values were 1.0 eV off, and the worst, one each of TiO₂ and ZnO, 2.5 eV. Three changes of channel on silica were 0.95 eV off, against 0.57. Six conduction edges by internal photoemission were from 0.4 eV too low to 1.4 eV too high. These figures are from before hydrogen was tethered to the anions in the melt. The channel's gap, which the barrier for electrons subtracts, is unchecked, as are the density, the permittivity and the bonds.", "properties": {}}, "caveats": ["The barriers rest on the dipoles of the film's faces, which the potential and the assumed amount of hydrogen set, and the standard errors leave that out. The potential feels no long-range field, and nothing keeps a film unpolarised. So a stack's barriers are for the film's middle, between faces whose own can differ by 2 eV. An insulator that is grown on a sheet may meet it quite differently, and its screening of the sheet's gap isn't included.", "A stack has a gap if r²SCAN gives it over 0.3 eV at its one k-point. The others are averaged in, and the mean is unsound if they are the majority.", "By our own rule, a cell is partly crystallised if its cations' strongest Bragg peak is over half a perfect crystal's. Glassy ones have 0.15 to 0.4 of it, and some lie between.", "The hybrid's gaps of these glasses can miss those of real films by about 2 eV either way. Silica's is 9.9 eV against a measured 8.9 (Afanas'ev and Stesmans, 2000).", "The quick quench leaves defects in some films, such as molecules of water, or silicon with under four anions."], "this_stack": {"electron_barrier_ev": 1.426, "hole_barrier_ev": 3.41, "r2scan_gap_at_one_k_point_ev": 1.987}, "mean_of_all_stacks": {"electron_barrier_ev": 1.943, "hole_barrier_ev": 2.895, "percent_with_a_gap": 100.0}, "partly_crystallised": false, "strongest_bragg_peak_of_the_cations": 0.244, "closest_pair_across_without_hydrogen": {"atoms": "Se–O", "angstrom": 2.94}, "hydrogens_on_no_anion": 0, "oxygens_with_two_or_more_hydrogens": 1, "quench_ps": 14.1, "structure_from_learned_potential": {"lattice_angstrom": [[11.46, 0.0, 0.0], [-5.73, 9.924, 0.0], [0.0, 0.0, 25.065]], "sites_fractional": [["Mo", 0.1749, 0.6523, 0.064], ["Se", 0.839, 0.3189, 0.9961], ["Se", 0.8385, 0.3178, 0.1282], ["Mo", 0.3392, 0.9855, 0.0622], ["Se", 0.0088, 0.6509, 0.9989], ["Se", 0.0056, 0.652, 0.1291], ["Mo", 0.1721, 0.1519, 0.0619], ["Se", 0.8415, 0.8189, 0.9955], ["Se", 0.8362, 0.8159, 0.126], ["Mo", 0.3387, 0.4856, 0.062], ["Se", 0.0063, 0.1534, 0.9955], ["Se", 0.0051, 0.1516, 0.1274], ["Mo", 0.5066, 0.8191, 0.062], ["Se", 0.1722, 0.4864, 0.9964], ["Se", 0.1729, 0.4841, 0.1291], ["Mo", 0.5051, 0.3178, 0.0613], ["Se", 0.1726, 0.9853, 0.996], ["Se", 0.1723, 0.986, 0.1284], ["Mo", 0.6715, 0.6507, 0.0601], ["Se", 0.3382, 0.319, 0.996], ["Se", 0.3392, 0.3186, 0.1276], ["Mo", 0.839, 0.9852, 0.0611], ["Se", 0.5041, 0.6521, 0.9949], ["Se", 0.5071, 0.6524, 0.1275], ["Mo", 0.6721, 0.1515, 0.0618], ["Se", 0.3396, 0.8183, 0.997], ["Se", 0.3419, 0.8207, 0.129], ["Mo", 0.8388, 0.4842, 0.0626], ["Se", 0.5052, 0.1513, 0.9956], ["Se", 0.5057, 0.1523, 0.1277], ["Mo", 0.007, 0.819, 0.0625], ["Se", 0.6725, 0.4829, 0.9952], ["Se", 0.6709, 0.4857, 0.1273], ["Mo", 0.0057, 0.3191, 0.0621], ["Se", 0.6722, 0.9854, 0.9954], ["Se", 0.6733, 0.9853, 0.1277], ["Al", 0.0447, 0.953, 0.3703], ["Al", 0.3734, 0.6502, 0.7065], ["O", 0.0634, 0.674, 0.4758], ["O", 0.5935, 0.0251, 0.6408], ["O", 0.4681, 0.6149, 0.355], ["O", 0.8099, 0.98, 0.676], ["O", 0.3494, 0.7037, 0.4421], ["Zr", 0.1151, 0.6419, 0.7116], ["O", 0.7095, 0.8538, 0.3153], ["O", 0.5453, 0.8978, 0.3686], ["Zr", 0.3344, 0.0532, 0.5167], ["O", 0.6719, 0.0188, 0.7439], ["O", 0.8389, 0.3501, 0.4689], ["O", 0.6985, 0.7984, 0.8837], ["O", 0.9548, 0.8673, 0.4312], ["O", 0.0842, 0.4954, 0.7684], ["O", 0.6292, 0.6777, 0.4628], ["O", 0.5103, 0.9237, 0.8336], ["O", 0.1183, 0.3703, 0.4398], ["Zr", 0.5168, 0.7274, 0.8498], ["Zr", 0.7744, 0.1576, 0.6832], ["O", 0.9492, 0.22, 0.7495], ["O", 0.6695, 0.4578, 0.7109], ["Al", 0.7993, 0.7257, 0.4518], ["Al", 0.9787, 0.781, 0.7492], ["O", 0.9593, 0.2272, 0.6505], ["O", 0.1013, 0.3273, 0.8361], ["O", 0.7262, 0.2682, 0.6274], ["O", 0.6537, 0.415, 0.5016], ["O", 0.7583, 0.577, 0.4144], ["O", 0.912, 0.944, 0.228], ["O", 0.7393, 0.6163, 0.6199], ["Al", 0.6339, 0.5746, 0.6786], ["O", 0.2112, 0.0096, 0.3555], ["Zr", 0.4753, 0.6755, 0.5147], ["Al", 0.4092, 0.1494, 0.762], ["O", 0.8022, 0.3315, 0.7237], ["O", 0.1072, 0.7576, 0.7767], ["Al", 0.0329, 0.7624, 0.5373], ["O", 0.447, 0.5316, 0.8473], ["O", 0.4095, 0.3083, 0.7731], ["Al", 0.0597, 0.3991, 0.3768], ["O", 0.1663, 0.7797, 0.8861], ["O", 0.3182, 0.7422, 0.746], ["O", 0.9211, 0.2362, 0.3806], ["O", 0.8606, 0.0194, 0.4554], ["O", 0.301, 0.6506, 0.8456], ["O", 0.0126, 0.8208, 0.6039], ["O", 0.6918, 0.0972, 0.4316], ["Al", 0.7078, 0.5437, 0.5535], ["Al", 0.7537, 0.9538, 0.5185], ["O", 0.3222, 0.5083, 0.7514], ["Zr", 0.0188, 0.1115, 0.7085], ["O", 0.9893, 0.5037, 0.3779], ["O", 0.2585, 0.6238, 0.654], ["O", 0.2634, 0.5766, 0.5275], ["O", 0.9793, 0.3477, 0.5494], ["O", 0.9336, 0.6458, 0.7035], ["Al", 0.692, 0.3799, 0.7692], ["Zr", 0.1856, 0.9818, 0.6468], ["O", 0.4402, 0.3113, 0.3956], ["Zr", 0.389, 0.3569, 0.5859], ["Al", 0.3405, 0.5704, 0.4029], ["Zr", 0.999, 0.1712, 0.58], ["O", 0.2022, 0.3528, 0.5945], ["Zr", 0.5023, 0.1492, 0.6246], ["O", 0.6471, 0.4701, 0.8205], ["O", 0.8012, 0.1214, 0.5406], ["O", 0.4292, 0.2768, 0.8853], ["O", 0.8497, 0.6903, 0.5165], ["O", 0.3068, 0.4083, 0.2584], ["O", 0.3207, 0.0106, 0.8016], ["O", 0.8075, 0.2027, 0.8267], ["Al", 0.3182, 0.1368, 0.3979], ["Zr", 0.7694, 0.0389, 0.3647], ["O", 0.3804, 0.1082, 0.6924], ["O", 0.3075, 0.1503, 0.5946], ["Al", 0.3449, 0.5457, 0.2966], ["Al", 0.8701, 0.9022, 0.2932], ["O", 0.9508, 0.8138, 0.3199], ["Al", 0.9518, 0.1786, 0.82], ["O", 0.9088, 0.9627, 0.5449], ["Al", 0.2867, 0.7892, 0.6107], ["Al", 0.5682, 0.8666, 0.621], ["Zr", 0.4993, 0.9498, 0.4385], ["O", 0.4553, 0.4852, 0.6712], ["O", 0.3721, 0.4794, 0.4532], ["O", 0.1762, 0.1351, 0.4337], ["O", 0.8624, 0.7421, 0.8025], ["O", 0.7373, 0.7466, 0.6965], ["O", 0.5807, 0.2001, 0.7806], ["Zr", 0.9007, 0.5315, 0.4364], ["Zr", 0.2947, 0.8297, 0.8125], ["O", 0.0053, 0.4992, 0.6505], ["Zr", 0.1319, 0.4887, 0.5906], ["Zr", 0.9195, 0.2225, 0.4642], ["O", 0.2189, 0.4918, 0.3487], ["Zr", 0.8517, 0.8436, 0.6226], ["O", 0.8531, 0.466, 0.8056], ["O", 0.5444, 0.1515, 0.5429], ["O", 0.5304, 0.7749, 0.6823], ["Al", 0.6785, 0.8631, 0.7221], ["O", 0.8298, 0.4857, 0.5717], ["O", 0.9197, 0.0141, 0.8112], ["Zr", 0.5405, 0.4493, 0.448], ["O", 0.645, 0.7897, 0.7861], ["O", 0.896, 0.6434, 0.8959], ["Al", 0.229, 0.7024, 0.4954], ["O", 0.0783, 0.1915, 0.5059], ["O", 0.5306, 0.5415, 0.5502], ["O", 0.3376, 0.8809, 0.4966], ["O", 0.2046, 0.8191, 0.6672], ["Al", 0.3502, 0.3809, 0.7244], ["O", 0.0425, 0.9357, 0.7148], ["O", 0.149, 0.6974, 0.5651], ["Al", 0.2124, 0.4906, 0.8098], ["O", 0.4103, 0.0816, 0.4392], ["Zr", 0.7442, 0.2956, 0.5414], ["Al", 0.5359, 0.7758, 0.3221], ["O", 0.2085, 0.2364, 0.7026], ["O", 0.5861, 0.8751, 0.4922], ["O", 0.4198, 0.7074, 0.271], ["O", 0.3349, 0.9621, 0.595], ["Al", 0.4761, 0.3983, 0.8367], ["O", 0.4272, 0.7799, 0.5818], ["O", 0.7457, 0.1121, 0.2972], ["O", 0.6815, 0.8388, 0.5813], ["Al", 0.0243, 0.0111, 0.4808], ["Al", 0.8172, 0.5834, 0.8353], ["O", 0.1268, 0.9412, 0.5131], ["Al", 0.2273, 0.3007, 0.4658], ["O", 0.3611, 0.2891, 0.5063], ["O", 0.0408, 0.0508, 0.6307], ["Al", 0.9163, 0.3608, 0.7795], ["O", 0.946, 0.0224, 0.3453], ["Al", 0.7976, 0.8468, 0.8259], ["Al", 0.6361, 0.0805, 0.803], ["O", 0.5551, 0.3492, 0.6105], ["Zr", 0.8199, 0.4769, 0.654], ["H", 0.7848, 0.2074, 0.292], ["H", 0.8746, 0.9944, 0.2122], ["H", 0.0008, 0.783, 0.2994], ["H", 0.3526, 0.4196, 0.2251], ["H", 0.0656, 0.735, 0.8863], ["H", 0.3556, 0.1871, 0.88], ["H", 0.87, 0.6987, 0.9159], ["H", 0.1871, 0.7286, 0.9112]]}, "structure_after_r2scan": {"lattice_angstrom": [[11.46, 0.0, 0.0], [-5.73, 9.924, 0.0], [0.0, 0.0, 25.065]], "sites_fractional": [["Mo", 0.1919, 0.6459, 0.0625], ["Se", 0.856, 0.3129, 0.9945], ["Se", 0.8561, 0.3122, 0.1273], ["Mo", 0.3565, 0.98, 0.0611], ["Se", 0.0257, 0.6442, 0.9974], ["Se", 0.0229, 0.6455, 0.1281], ["Mo", 0.1894, 0.1461, 0.0612], ["Se", 0.8585, 0.8134, 0.9946], ["Se", 0.8545, 0.8098, 0.1258], ["Mo", 0.3555, 0.4796, 0.0613], ["Se", 0.0235, 0.147, 0.9943], ["Se", 0.0228, 0.1467, 0.1266], ["Mo", 0.5243, 0.8137, 0.0611], ["Se", 0.1901, 0.4804, 0.9947], ["Se", 0.1896, 0.4782, 0.1283], ["Mo", 0.5222, 0.3125, 0.0607], ["Se", 0.1901, 0.98, 0.9947], ["Se", 0.1897, 0.9796, 0.1277], ["Mo", 0.6889, 0.6448, 0.0594], ["Se", 0.355, 0.3133, 0.9952], ["Se", 0.3562, 0.3127, 0.1274], ["Mo", 0.8564, 0.9794, 0.0604], ["Se", 0.5207, 0.646, 0.994], ["Se", 0.5245, 0.6466, 0.1269], ["Mo", 0.6894, 0.146, 0.0609], ["Se", 0.3573, 0.813, 0.9954], ["Se", 0.3588, 0.8145, 0.128], ["Mo", 0.8554, 0.4784, 0.0613], ["Se", 0.5225, 0.146, 0.9943], ["Se", 0.5231, 0.1466, 0.1273], ["Mo", 0.0242, 0.8127, 0.0613], ["Se", 0.6885, 0.4768, 0.9939], ["Se", 0.6885, 0.4798, 0.1268], ["Mo", 0.0232, 0.3137, 0.0607], ["Se", 0.6899, 0.9803, 0.9943], ["Se", 0.6907, 0.9799, 0.1273], ["Al", 0.0383, 0.9529, 0.3689], ["Al", 0.3689, 0.6542, 0.7072], ["O", 0.0587, 0.675, 0.4759], ["O", 0.5887, 0.0265, 0.6405], ["O", 0.4664, 0.6165, 0.3574], ["O", 0.8052, 0.981, 0.6764], ["O", 0.3449, 0.7068, 0.4429], ["Zr", 0.1108, 0.644, 0.7118], ["O", 0.7051, 0.8558, 0.3179], ["O", 0.5386, 0.8991, 0.3693], ["Zr", 0.3287, 0.0562, 0.5167], ["O", 0.6671, 0.0207, 0.7438], ["O", 0.8357, 0.3538, 0.4693], ["O", 0.699, 0.8034, 0.8834], ["O", 0.9499, 0.8688, 0.4306], ["O", 0.0817, 0.4976, 0.7678], ["O", 0.6252, 0.68, 0.4636], ["O", 0.506, 0.9243, 0.8337], ["O", 0.1139, 0.3715, 0.4406], ["Zr", 0.5145, 0.7291, 0.8518], ["Zr", 0.7699, 0.1594, 0.6832], ["O", 0.945, 0.2228, 0.7493], ["O", 0.6664, 0.4595, 0.7109], ["Al", 0.7947, 0.7276, 0.4518], ["Al", 0.9747, 0.7824, 0.7494], ["O", 0.9531, 0.2276, 0.6505], ["O", 0.096, 0.3286, 0.8351], ["O", 0.7213, 0.2695, 0.6272], ["O", 0.6483, 0.4173, 0.5021], ["O", 0.7532, 0.5781, 0.4147], ["O", 0.9004, 0.9538, 0.2275], ["O", 0.7352, 0.619, 0.6203], ["Al", 0.6297, 0.5757, 0.679], ["O", 0.2054, 0.012, 0.3555], ["Zr", 0.4723, 0.6788, 0.5161], ["Al", 0.4058, 0.1522, 0.7626], ["O", 0.7991, 0.3337, 0.7235], ["O", 0.1034, 0.7594, 0.7765], ["Al", 0.0269, 0.7636, 0.5378], ["O", 0.4469, 0.5339, 0.8476], ["O", 0.407, 0.3115, 0.7726], ["Al", 0.0566, 0.4002, 0.3772], ["O", 0.163, 0.7666, 0.8862], ["O", 0.314, 0.746, 0.746], ["O", 0.9164, 0.2382, 0.3818], ["O", 0.8565, 0.0214, 0.4557], ["O", 0.2989, 0.6512, 0.8446], ["O", 0.0069, 0.8227, 0.604], ["O", 0.687, 0.0997, 0.4328], ["Al", 0.7028, 0.5459, 0.554], ["Al", 0.7489, 0.9567, 0.5189], ["O", 0.3197, 0.5111, 0.7508], ["Zr", 0.0126, 0.1107, 0.7098], ["O", 0.9861, 0.5052, 0.3779], ["O", 0.2546, 0.6268, 0.6543], ["O", 0.26, 0.5796, 0.5282], ["O", 0.9767, 0.3506, 0.5491], ["O", 0.9293, 0.6474, 0.7037], ["Al", 0.6894, 0.3819, 0.7694], ["Zr", 0.1815, 0.9848, 0.647], ["O", 0.436, 0.314, 0.396], ["Zr", 0.3858, 0.3598, 0.5869], ["Al", 0.3368, 0.5736, 0.4041], ["Zr", 0.995, 0.1729, 0.5806], ["O", 0.1975, 0.3536, 0.5951], ["Zr", 0.498, 0.151, 0.6247], ["O", 0.6456, 0.4723, 0.8203], ["O", 0.7973, 0.1247, 0.5405], ["O", 0.4308, 0.2738, 0.8823], ["O", 0.8445, 0.6926, 0.5167], ["O", 0.3043, 0.3983, 0.2656], ["O", 0.3157, 0.012, 0.8013], ["O", 0.803, 0.2026, 0.8266], ["Al", 0.3129, 0.139, 0.3976], ["Zr", 0.7645, 0.0408, 0.3656], ["O", 0.3769, 0.1115, 0.6926], ["O", 0.3053, 0.154, 0.5951], ["Al", 0.3444, 0.5427, 0.2986], ["Al", 0.8643, 0.9081, 0.2924], ["O", 0.9466, 0.8191, 0.3172], ["Al", 0.9467, 0.179, 0.8197], ["O", 0.903, 0.9642, 0.5454], ["Al", 0.2813, 0.7918, 0.611], ["Al", 0.5628, 0.868, 0.6212], ["Zr", 0.4945, 0.953, 0.4391], ["O", 0.451, 0.4824, 0.6703], ["O", 0.3671, 0.4819, 0.4544], ["O", 0.1744, 0.1383, 0.4352], ["O", 0.8585, 0.7429, 0.8024], ["O", 0.7318, 0.7478, 0.6967], ["O", 0.5775, 0.2019, 0.7803], ["Zr", 0.8975, 0.5338, 0.4357], ["Zr", 0.2912, 0.8319, 0.8135], ["O", 0.001, 0.5004, 0.6505], ["Zr", 0.1275, 0.4901, 0.5911], ["Zr", 0.9152, 0.225, 0.4651], ["O", 0.2166, 0.4943, 0.3501], ["Zr", 0.8459, 0.8447, 0.6228], ["O", 0.8508, 0.4673, 0.8056], ["O", 0.5383, 0.1532, 0.5425], ["O", 0.5256, 0.777, 0.6825], ["Al", 0.6735, 0.8648, 0.7227], ["O", 0.8257, 0.4887, 0.5719], ["O", 0.9163, 0.0154, 0.8067], ["Zr", 0.5363, 0.4524, 0.4479], ["O", 0.6403, 0.7912, 0.7864], ["O", 0.8992, 0.6471, 0.8956], ["Al", 0.2252, 0.7054, 0.4961], ["O", 0.0738, 0.1928, 0.5065], ["O", 0.5273, 0.5451, 0.5513], ["O", 0.3334, 0.884, 0.4975], ["O", 0.1991, 0.8211, 0.6673], ["Al", 0.3454, 0.3818, 0.7242], ["O", 0.0381, 0.936, 0.7144], ["O", 0.1438, 0.6998, 0.5655], ["Al", 0.209, 0.4922, 0.8096], ["O", 0.4035, 0.083, 0.4393], ["Zr", 0.7378, 0.299, 0.5414], ["Al", 0.5313, 0.7766, 0.3233], ["O", 0.2022, 0.2371, 0.7037], ["O", 0.5817, 0.8772, 0.4926], ["O", 0.4169, 0.703, 0.2722], ["O", 0.3289, 0.9647, 0.5954], ["Al", 0.4747, 0.4001, 0.8366], ["O", 0.4217, 0.783, 0.5821], ["O", 0.74, 0.1131, 0.2984], ["O", 0.6751, 0.8394, 0.5815], ["Al", 0.0202, 0.0132, 0.4805], ["Al", 0.8156, 0.585, 0.8359], ["O", 0.1207, 0.9421, 0.5133], ["Al", 0.2237, 0.3033, 0.4669], ["O", 0.3577, 0.2931, 0.5072], ["O", 0.0367, 0.0531, 0.6312], ["Al", 0.914, 0.3628, 0.7794], ["O", 0.9414, 0.0254, 0.3458], ["Al", 0.795, 0.8487, 0.825], ["Al", 0.6314, 0.0816, 0.8035], ["O", 0.5541, 0.3526, 0.6093], ["Zr", 0.8161, 0.4785, 0.6543], ["H", 0.7694, 0.205, 0.2892], ["H", 0.864, 0.0064, 0.2128], ["H", 0.9955, 0.7886, 0.2957], ["H", 0.3465, 0.393, 0.2334], ["H", 0.0628, 0.7297, 0.8882], ["H", 0.348, 0.1895, 0.8809], ["H", 0.8765, 0.7032, 0.9169], ["H", 0.1773, 0.6981, 0.9027]]}, "definitions": "The barrier for holes is the channel's valence edge less the insulator's, and that for electrons is the insulator's conduction edge less the channel's. By our own rule, the glass's valence edge passes over one filled level for every 20 anions, which in oxides usually puts it 0.2 to 0.7 eV under the highest, and with nitrogen can put it further. Its conduction edge passes over up to as many empty levels that are spread over fewer than ten atoms.", "run_times": ["r²SCAN and HSE06 on the channel in our DFT code, 2 runs (3 to 12 atoms): 10 to 58 s each on 16 vCPUs (AMD EPYC).", "melt, quench and vibrations of the glass with PET-MAD, 6 runs (108 atoms): 985 to 3,198 s each on 4 vCPUs (AMD EPYC, Intel Xeon).", "r²SCAN relaxation of the glass in our DFT code, 6 runs (108 atoms): 69 to 282 s each on 16 vCPUs (AMD EPYC, Intel Xeon).", "levels of the glass in our DFT code, once with HSE06 and twice with dielectric-dependent PBE0, 6 runs (108 atoms): 236 to 320 s each on 16 vCPUs (AMD EPYC).", "melt and quench of the film with PET-MAD, 16 runs (147 atoms): 2,376 to 3,524 s each on 4 vCPUs (AMD EPYC).", "relaxation of the sheet on the film with PET-MAD and D3, 16 runs (183 atoms): 466 to 1,079 s each on 4 vCPUs (AMD EPYC).", "r²SCAN+rVV10 relaxation of the stack in our DFT code, 16 runs (183 atoms): 92 to 202 s each on 16 vCPUs (AMD EPYC, Intel Xeon)."]}